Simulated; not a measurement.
{"formula": "K2NaGa3F12", "space_group": "R-3m", "property": "effective masses", "method": {"name": "r²SCAN without spin–orbit coupling or phonons, as the bare bands' conductivity masses, averaged over each edge's carriers at 300 K", "program": "The DFT code and BoltzTraP2 26.3.1", "known_error": "We have no test on bands as narrow as its holes', whose masses depend strongly on the functional, and whose real carriers often hop as small polarons, while in our tests the electrons' masses of 12 semiconductors were 8% off HSE06's."}, "notes": ["A carrier's mass is the harmonic mean over directions.", "The distance to the next band is the least at one k-point, among the states within 0.1 eV of the edge.", "Coordinates of k are in the reciprocal axes of the conventional cell.", "The remaining notes are on the crystal's structure and ground state.", "The gap of a halide in r²SCAN is typically 25 to 35% too narrow, by our tests."], "values": {"electron_mass_mₑ": 0.57, "electron_masses_by_direction_mₑ": {"in the ab plane": 0.55, "along c": 0.63}, "electron_density_of_states_mass_mₑ": 0.57, "effective_density_of_conduction_states_at_300_K_per_cm3": 1.1e+19, "conduction_bottom_at": "Γ", "distance_to_the_next_conduction_band_eV": 3.51, "hole_mass_mₑ": 11, "hole_masses_by_direction_mₑ": {"in the ab plane": 20, "along c": 6.0}, "hole_density_of_states_mass_mₑ": 21, "effective_density_of_valence_states_at_300_K_per_cm3": 2.3e+21, "valence_top_at": "zone-boundary point k = (0, 0, 1.5)", "distance_to_the_next_valence_band_eV": 0.0}, "structure": {"cell": {"a": 7.311, "c": 17.073}, "sites": [["K", "6c", 0, 0, 0.3724], ["Na", "3a", 0, 0, 0], ["Ga", "9d", 0.5, 0, 0.5], ["F", "18h", 0.1284, 0.8716, 0.1636], ["F", "18h", 0.1636, 0.8364, 0.7262]], "relaxed_in": "r²SCAN", "starting_structure": "a calculated one from the Alexandria database"}, "ground_state": {"method": "r²SCAN", "program": "dft", "energy_above_hull_meV_per_atom": 28, "magnetic_order": "none"}, "notes_on_the_results": {"notes": ["Two bands meet at the valence top, to within 5 meV.", "The remaining notes are on the crystal's structure and ground state.", "The crystal lies 28 meV per atom above another structure of this formula, one built by analogy with a form of K₂NaAl₃F₁₂, in space group P2_1/m."]}, "run_times": {"this_property": ["r²SCAN single point with band energies (18 atoms, 50 k-points, bands at 32 k-points): 13 s on 4 vCPUs (Intel Xeon).", "r²SCAN single point with band energies, 4 runs (18 atoms, 50 k-points): from 26 s (bands at 162 k-points) to 53 s (bands at 320 k-points) on 16 vCPUs (Intel Xeon), summing to 2.7 min.", "BoltzTraP2, band interpolation and Boltzmann transport (18 atoms, 10 bands, 344 irreducible k-points): 8 s on 4 vCPUs (AMD EPYC).", "Together these used 44 vCPU-minutes."]}}